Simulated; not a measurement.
{"formula": "La2O2Te", "space_group": "I4/mmm", "property": "an insulator's quasiparticle gap, as photoemission measures it", "method": {"name": "G₀W₀, starting from the crystal as relaxed in r²SCAN", "program": "dft", "settings": {"start": "HSE06"}, "as_run": ["G₀W₀ from HSE06, by the DFT code, on the structure that r²SCAN relaxed in the DFT code, with the screening's full dependence on frequency and without spin–orbit coupling or phonons. G₀W₀'s gap includes the effect of the self-energy's off-diagonal terms."], "by_quantity": ["band gap, least direct gap: G₀W₀ from HSE06"], "in_general": "One step of many-body perturbation theory corrects a starting functional's band edges for screened exchange and correlation. Excitons, phonons and spin–orbit coupling, which usually lower absorption edges, are left out. Started from r²SCAN it averaged 0.1 eV above 24 simple solids' measured gaps, and started from HSE06 0.3, scattering by 0.2. Those tests extrapolated the basis, where this calculation takes the DFT code's correction for it, and their errors needn't hold where compact d or f levels form a band edge. None of these tests had the self-energy's off-diagonal terms. The DFT code calculates the quasiparticle levels. Our own scripts extrapolate them in k-points, apply the DFT code's correction for the incomplete basis and the effect of its off-diagonal terms, interpolate the corrections onto the crystal's denser bands, and for heavy atoms may estimate spin–orbit coupling from its effect in r²SCAN."}, "caution": "Some of these results are doubtful; see the notes after them.", "values": {"band_gap_by_G₀W₀_from_HSE06_in_eV": 3.41, "least_direct_gap_by_G₀W₀_from_HSE06_in_eV": 3.71, "excess_of_the_least_direct_gap_over_the_band_gap_by_G₀W₀_from_HSE06_in_eV": 0.3}, "structure": {"cell": {"a": 4.131, "c": 13.159}, "sites": [["La", "4e", 0, 0, 0.3409], ["O", "4d", 0, 0.5, 0.25], ["Te", "2a", 0, 0, 0]], "relaxed_in": "r²SCAN", "starting_structure": "a measured one from the Crystallography Open Database"}, "notes_on_the_results": {"notes": ["G₀W₀ from HSE06, by the DFT code, on the structure that r²SCAN relaxed in the DFT code, with the screening's full dependence on frequency and without spin–orbit coupling or phonons. G₀W₀'s gap includes the effect of the self-energy's off-diagonal terms.", "Band gap by G₀W₀: 3.41 eV, indirect, from a point near k = (0.34, 0, 0) to a point near k = (0.4, 0.4, 1). The least direct gap is 3.71 eV, at the zone-boundary point k = (0, 0, 1). In r²SCAN the conduction-band bottom is at the zone-boundary point k = (0, 0, 1), where G₀W₀'s band is too near its own bottom to tell which is lower. Here k is in the reciprocal axes of the conventional cell.", "In HSE06, G₀W₀'s two edge states lie 2.77 eV apart. With bare exact exchange in place of HSE06's exchange and correlation they would lie 8.3 eV apart, so screening and the bands' mixing together take back 4.9 eV. The quasiparticles' weights Z are 0.81 at the top and 0.82 at the bottom.", "Convergence: 144 k-points, with the screening and the empty bands cut off at 100 eV, give an unconverged 3.30 eV between the two states that form the edges once the basis is corrected, but before the bands mix. Extrapolating the mesh, from 72 and 144 points, changes that by 0.00 eV. The DFT code's own correction for the incomplete basis, taken from two further runs on that finer mesh, one without it and one with it and with the program's own choice of bands and screening cutoff, changes it by +0.10 eV. The self-energy's off-diagonal terms, which let the bands mix, are from one more run on that mesh, with more bands, and change the gap by 0.00 eV. An edge lies between the mesh's points, where the correction is interpolated. The numerical error is about ±0.26 eV, mostly from the basis. That error's share from the basis isn't measured for this crystal, but is taken as 40% of the correction, and at least 0.25 eV. That of the mixing is taken as 1% of the gap.", "HSE06 can mix the empty f levels of La with the d levels, which the off-diagonal terms can undo. The weights Z, the gaps between the same states and any remark on the bands' order are for the states before they mix. The compact f levels of La converge very slowly with the basis in GW, so where they form a band edge, the gap rests on the DFT code's correction for that basis, and may be off by a few tenths of an eV. Spin–orbit coupling narrows r²SCAN's gap by 0.19 eV.", "The self-energy's off-diagonal terms, which G₀W₀ usually leaves out, are included here."], "on_the_method": {"caveats": ["HSE06 can mix the empty f levels of La with the d levels, which the off-diagonal terms can undo. The weights Z, the gaps between the same states and any remark on the bands' order are for the states before they mix. The compact f levels of La converge very slowly with the basis in GW, so where they form a band edge, the gap rests on the DFT code's correction for that basis, and may be off by a few tenths of an eV.", "The self-energy's off-diagonal terms, which G₀W₀ usually leaves out, are included here.", "An edge lies between the mesh's points, where the correction is interpolated. The numerical error is about ±0.26 eV, mostly from the basis. That error's share from the basis isn't measured for this crystal, but is taken as 40% of the correction, and at least 0.25 eV. That of the mixing is taken as 1% of the gap."], "uncertainty_of_the_calculation": {"band gap": "0.26 eV"}}}, "run_times": {"this_calculation": ["G₀W₀@HSE06 quasiparticle energies with their ground state, 2 runs (5 atoms, 280 bands, 100 eV screening cutoff): 26 s (32 k-points) and 52 s (72 k-points) on 4 vCPUs (AMD EPYC).", "G₀W₀@HSE06 quasiparticle energies with their ground state (5 atoms, 144 k-points, 280 bands, 100 eV screening cutoff): 40 s on 16 vCPUs (Intel Xeon).", "r²SCAN single point with band energies, 2 runs (5 atoms, 100 k-points): 7 s (bands at 9 k-points) and 13 s (bands at 10 k-points) on 4 vCPUs (Intel Xeon).", "G₀W₀@HSE06 quasiparticle energies without the basis correction, with their ground state (5 atoms, 144 k-points, 280 bands, 100 eV screening cutoff): 97 s on 4 vCPUs (Intel Xeon).", "G₀W₀@HSE06 quasiparticle energies with the basis correction, with their ground state (5 atoms, 144 k-points, 210 bands, 100 eV screening cutoff): 3.4 min on 4 vCPUs (Intel Xeon).", "G₀W₀@HSE06 quasiparticle energies with the basis correction and off-diagonal terms, with their ground state (5 atoms, 144 k-points, 246 bands, 100 eV screening cutoff): 6.2 min on 4 vCPUs (Intel Xeon).", "r²SCAN+SOC single point with band energies (5 atoms, 100 k-points, with a search for the band edges over many further k-points): 7 s on 16 vCPUs (Intel Xeon).", "Together these used 64 vCPU-minutes."]}}